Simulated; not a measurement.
{"material": "amorphous SiO₂/largely crystalline HfO₂ with an oxide layer of Y, at 3.6×10¹⁴ cations/cm²", "family": "thinner and thicker dipole layers between amorphous silica and largely crystalline hafnia", "design": {"dopant": "Y", "codopant": null, "share": 50, "cations": 4}, "added_cations_1e14_per_cm2": {"Y": 3.63}, "method": "Learned potentials made this structure. NEP89 quenched the two films, and PET-MAD relaxed them, and then, with every mass set to 25 u, melted the middle of the stack at 5000 K, held it at 3200 K for 4.5 ps, cooled it to 1400 K in 9 ps and then to 100 K, and relaxed it. r²SCAN at 500 eV (PAW, Γ point, dipole correction) then relaxed it for up to 12 steps, towards 0.12 eV/Å. Atoms tagged 0 stayed where the potentials put them, and those tagged 2 moved as one body. The undoped stacks' and crystalline oxides' values were calculated beforehand in the DFT code, with the same PAW files. A threshold shift is the vacuum step of a blank, which is the same stack with a layer of HfO₂, less this stack's. The blank's layer has as many cations as this one. What HSE06 adds to the blank is taken from a blank with eight. No cell was tested for whether bonds still join the silica to the hafnia.", "check_against_measurements": "At this dose the method failed its check. With La, Al and Y, mean shifts from the blank were 0.165 V off, where predicting no shift gives 0.166, though the three came out in the measured order. From the stack with no layer, which wasn't the check's zero, they were 0.05 V off. The measured values were interpolated or scaled from other doses, and the other elements and quantities are unchecked at this one. Measured with Y alone, in other stacks: −0.14 V for 0.1 nm of its oxide, and −0.22 V for 0.7 nm (Zheng et al., IEEE Transactions on Electron Devices, 2022).", "limits": "There is no silicon channel, gate metal or fixed charge, and the layer was put at the interface by hand. The potentials have no explicit long-range electrostatics. PET-MAD's energies favour large dipoles more than r²SCAN's do, so it probably exaggerates differences between layers. The slab's free faces can set its gap. The melt's height is fixed by an assumed volume for each oxide, which the added thickness mostly repeats.", "note": "This is one small glass. Its step scatters from glass to glass by 0.6 to 1.2 V, depending on the layer, so only the mean of many is a prediction. A state's shares are as the DFT code divides it among the atoms, and another division would give other shares.", "zero_of_the_shifts": "The blank only adds HfO₂ to HfO₂, which should shift nothing, yet its vacuum step lies 0.21 ± 0.05 V from that of the stack with no layer, for an unknown cause. So the zero of these shifts is unsure by about that much, and those from the blank were mostly more negative than the measured ones. This layer's mean shift is negative from the blank and positive from the stack with no layer, so the calculation doesn't show which way it moves a threshold.", "threshold_shift_of_all_cells_V": {"mean": -0.165, "standard_error": 0.071, "cells": 128, "mean_from_the_stack_with_no_layer": 0.048}, "r2SCAN": {"vacuum_step_hafnia_less_silica_eV": -1.588, "slab_gap_eV": 3.99, "highest_filled_state_shares": {"Si": 0.03, "O": 0.95, "Hf": 0.01, "Y": 0.01}, "lowest_empty_state_shares": {"Si": 0.0, "O": 0.37, "Hf": 0.63, "Y": 0.0}, "threshold_shift_V": 0.267, "largest_force_left_eV_per_angstrom": 0.096, "dopants": {"Y": {"effective_coordination_number": 4.98, "oxygen_bond_angstrom": 2.272, "share_of_its_oxygens_on_Si": 0.76, "share_of_its_oxygens_on_Hf": 0.62}}, "Si_O_Si_bridges": 35, "oxygens_on_one_Si": 26, "O_O_bonds": 0}, "structure_from_the_learned_potentials": {"cell_angstrom": [10.5, 10.5, 28.0], "elements": "Si Si O O O O Si Si O Si Si Si O O Si O O O O O Si Si Si O Si Si O O Si Si O Si O O O O O Si Si O O O O O O O O O O O Si O Si O O O Si O O O Si O O O O O O O O Si Si O O O O O Hf Hf Hf O O O Hf O O O O O Hf O Hf O Hf O O O O Hf O O Hf O Hf Hf Hf O O Hf Hf O Hf O O O O O Hf O O O O O Hf Hf Hf O Hf O Hf O O O O O O Hf O O O O O Hf O Hf Y O O Y Y O O O Y O", "tags": "1110111010001000001010101001111100010000111001100100101001011110011001011121111112121222212121211222122211121122221211122121211222111122222211211111111111", "positions_angstrom": [[6.521, 1.818, 15.818], [8.101, 1.047, 9.198], [2.185, 5.777, 9.581], [2.651, 1.291, 7.237], [3.554, 0.83, 12.956], [9.331, 0.477, 10.036], [4.221, 9.932, 12.414], [8.625, 1.405, 6.128], [9.313, 3.85, 10.837], [2.862, 2.906, 7.168], [1.826, 6.92, 8.521], [10.411, 3.842, 6.078], [9.241, 7.718, 12.994], [6.499, 3.457, 7.401], [7.624, 4.631, 7.445], [4.256, 3.054, 6.246], [7.015, 5.874, 6.622], [8.949, 10.359, 5.705], [7.72, 2.2, 14.876], [7.37, 8.236, 5.58], [0.201, 0.525, 15.296], [3.783, 0.12, 7.275], [2.821, 4.374, 10.029], [3.461, 9.398, 6.244], [0.221, 0.381, 10.812], [7.291, 8.768, 8.786], [8.755, 1.414, 7.771], [6.661, 0.69, 16.964], [0.154, 4.392, 11.54], [7.794, 3.906, 10.284], [0.279, 9.431, 11.483], [5.306, 4.899, 12.109], [2.096, 7.242, 5.375], [6.136, 8.044, 7.896], [7.091, 1.838, 5.642], [5.436, 6.473, 12.483], [9.135, 4.276, 6.991], [0.604, 6.722, 5.862], [6.324, 7.329, 6.432], [3.176, 3.6, 8.626], [5.088, 1.508, 15.061], [4.959, 4.132, 13.525], [7.434, 2.37, 9.867], [7.843, 4.937, 9.009], [9.776, 2.42, 5.496], [7.491, 8.03, 10.191], [1.665, 8.3, 9.378], [1.421, 3.504, 6.661], [3.222, 7.095, 7.698], [1.62, 3.724, 10.994], [3.409, 7.758, 6.219], [8.639, 8.682, 7.827], [7.035, 6.806, 16.224], [4.869, 7.239, 5.711], [3.242, 9.276, 11.25], [10.0, 7.893, 5.597], [8.78, 8.806, 6.178], [1.566, 0.387, 9.854], [7.026, 10.352, 9.034], [6.739, 4.405, 11.433], [1.348, 5.254, 15.769], [2.573, 4.847, 14.741], [4.121, 4.536, 10.992], [5.224, 0.85, 7.05], [3.758, 9.966, 8.736], [0.259, 5.969, 11.284], [5.762, 9.744, 12.096], [0.204, 5.249, 5.241], [0.657, 6.54, 7.479], [2.574, 9.618, 9.794], [5.748, 2.313, 6.529], [0.093, 4.014, 13.111], [1.101, 9.552, 19.04], [0.877, 4.038, 16.799], [7.869, 2.496, 22.753], [3.672, 0.952, 17.635], [10.344, 4.381, 18.641], [7.142, 4.216, 18.127], [4.278, 3.515, 15.331], [4.022, 9.092, 13.87], [2.699, 2.191, 15.344], [2.619, 6.001, 22.747], [9.286, 7.587, 18.73], [10.311, 2.499, 22.696], [6.174, 5.819, 19.079], [7.871, 5.995, 22.748], [2.613, 9.5, 22.751], [10.265, 7.752, 20.739], [9.016, 7.748, 22.326], [1.256, 7.663, 14.003], [6.429, 9.496, 21.226], [9.679, 9.808, 15.177], [9.017, 0.745, 22.328], [0.628, 0.805, 16.893], [7.542, 4.243, 20.936], [3.531, 3.817, 17.198], [2.893, 9.018, 16.265], [3.763, 0.747, 22.326], [5.015, 0.746, 20.741], [7.544, 0.744, 20.94], [5.448, 0.83, 18.539], [5.016, 7.745, 20.739], [3.763, 7.749, 22.323], [3.765, 4.248, 22.328], [10.208, 0.432, 18.686], [5.977, 9.479, 19.09], [2.089, 6.494, 16.482], [1.18, 6.001, 21.22], [0.497, 7.683, 12.173], [10.317, 7.891, 17.071], [6.429, 5.995, 21.225], [7.543, 7.747, 20.938], [5.015, 4.246, 20.743], [10.266, 0.747, 20.74], [8.881, 9.596, 18.86], [10.312, 6.0, 22.693], [1.89, 8.037, 17.774], [7.487, 7.622, 17.589], [0.945, 2.487, 19.031], [2.293, 7.751, 20.932], [2.294, 0.75, 20.934], [3.556, 7.529, 18.532], [6.428, 2.493, 21.226], [2.261, 2.394, 17.387], [1.177, 9.501, 21.221], [1.529, 0.135, 14.441], [5.464, 7.591, 18.531], [10.307, 9.501, 22.695], [1.18, 2.499, 21.223], [2.618, 2.5, 22.752], [8.741, 5.598, 18.765], [7.518, 5.249, 16.308], [8.876, 3.193, 17.888], [10.418, 2.013, 14.766], [5.054, 9.496, 22.694], [9.016, 4.244, 22.323], [5.06, 2.496, 22.7], [5.062, 6.0, 22.699], [7.864, 9.496, 22.759], [2.294, 4.249, 20.936], [0.78, 6.232, 18.99], [9.796, 7.815, 14.986], [10.266, 4.245, 20.738], [3.414, 0.158, 15.089], [1.631, 2.276, 13.207], [5.392, 6.997, 16.34], [0.289, 1.506, 11.906], [9.177, 3.742, 14.887], [7.014, 8.004, 12.218], [6.002, 3.241, 16.552], [10.363, 5.728, 15.258], [6.353, 2.532, 19.11], [3.453, 7.253, 14.886], [7.749, 7.476, 14.951]]}, "structure_after_r2SCAN": {"cell_angstrom": [10.5, 10.5, 28.0], "elements": "Si Si O O O O Si Si O Si Si Si O O Si O O O O O Si Si Si O Si Si O O Si Si O Si O O O O O Si Si O O O O O O O O O O O Si O Si O O O Si O O O Si O O O O O O O O Si Si O O O O O Hf Hf Hf O O O Hf O O O O O Hf O Hf O Hf O O O O Hf O O Hf O Hf Hf Hf O O Hf Hf O Hf O O O O O Hf O O O O O Hf Hf Hf O Hf O Hf O O O O O O Hf O O O O O Hf O Hf Y O O Y Y O O O Y O", "tags": "1110111010001000001010101001111100010000111001100100101001011110011001011121111112121222212121211222122211121122221211122121211222111122222211211111111111", "positions_angstrom": [[6.644, 1.569, 15.553], [8.059, 1.077, 9.191], [2.236, 5.806, 9.597], [2.651, 1.291, 7.237], [3.646, 0.805, 12.789], [9.286, 0.586, 10.068], [4.298, 9.912, 12.265], [8.625, 1.405, 6.128], [9.275, 3.681, 10.778], [2.862, 2.906, 7.168], [1.826, 6.92, 8.521], [10.411, 3.842, 6.078], [9.309, 7.583, 12.763], [6.499, 3.457, 7.401], [7.624, 4.631, 7.445], [4.256, 3.054, 6.246], [7.015, 5.874, 6.622], [8.949, 10.359, 5.705], [7.815, 1.943, 14.582], [7.37, 8.236, 5.58], [0.331, 0.337, 15.076], [3.783, 0.12, 7.275], [2.821, 4.37, 10.015], [3.461, 9.398, 6.244], [0.196, 0.377, 10.776], [7.291, 8.768, 8.786], [8.755, 1.414, 7.771], [6.783, 0.433, 16.692], [0.109, 4.294, 11.446], [7.765, 3.887, 10.253], [0.184, 9.415, 11.411], [5.304, 4.888, 12.077], [2.096, 7.242, 5.375], [6.136, 8.044, 7.896], [7.091, 1.838, 5.642], [5.28, 6.454, 12.567], [9.135, 4.276, 6.991], [0.604, 6.722, 5.862], [6.324, 7.329, 6.432], [3.176, 3.6, 8.626], [5.182, 1.307, 14.85], [5.078, 4.029, 13.439], [7.308, 2.383, 9.818], [7.843, 4.937, 9.009], [9.776, 2.42, 5.496], [7.505, 7.992, 10.166], [1.625, 8.268, 9.414], [1.421, 3.504, 6.661], [3.222, 7.095, 7.698], [1.617, 3.692, 10.925], [3.409, 7.758, 6.219], [8.639, 8.682, 7.827], [7.11, 6.645, 15.961], [4.869, 7.239, 5.711], [3.241, 9.227, 11.186], [10.0, 7.893, 5.597], [8.78, 8.806, 6.178], [1.514, 0.346, 9.775], [7.026, 10.352, 9.034], [6.757, 4.515, 11.39], [1.446, 5.04, 15.492], [2.586, 4.5, 14.443], [4.115, 4.528, 10.985], [5.224, 0.85, 7.05], [3.758, 9.966, 8.736], [0.141, 5.848, 11.063], [5.828, 9.692, 11.908], [0.204, 5.249, 5.241], [0.657, 6.54, 7.479], [2.554, 9.615, 9.765], [5.748, 2.313, 6.529], [0.08, 3.943, 13.013], [1.215, 9.278, 18.786], [1.048, 3.86, 16.592], [7.947, 2.25, 22.482], [3.799, 0.733, 17.385], [10.434, 4.173, 18.366], [7.232, 4.014, 17.857], [4.401, 3.294, 15.165], [4.153, 9.019, 13.692], [2.808, 1.997, 15.205], [2.697, 5.755, 22.476], [9.372, 7.368, 18.45], [10.389, 2.253, 22.425], [6.247, 5.588, 18.806], [7.949, 5.749, 22.477], [2.69, 9.254, 22.48], [10.343, 7.506, 20.468], [9.094, 7.502, 22.055], [1.34, 7.467, 13.652], [6.507, 9.25, 20.955], [9.808, 9.616, 14.973], [9.094, 0.499, 22.057], [0.809, 0.568, 16.67], [7.62, 3.997, 20.665], [3.689, 3.614, 17.025], [3.025, 8.796, 16.047], [3.841, 0.501, 22.055], [5.093, 0.5, 20.47], [7.622, 0.498, 20.669], [5.583, 0.59, 18.265], [5.094, 7.5, 20.468], [3.841, 7.503, 22.052], [3.843, 4.002, 22.057], [10.352, 0.166, 18.421], [6.036, 9.233, 18.818], [2.258, 6.289, 16.109], [1.257, 5.755, 20.949], [0.529, 7.599, 11.849], [10.441, 7.669, 16.818], [6.507, 5.749, 20.954], [7.621, 7.502, 20.667], [5.093, 4.001, 20.472], [10.344, 0.501, 20.469], [8.987, 9.37, 18.604], [10.39, 5.754, 22.422], [2.014, 7.779, 17.468], [7.574, 7.401, 17.353], [0.994, 2.255, 18.783], [2.371, 7.506, 20.661], [2.372, 0.505, 20.664], [3.617, 7.164, 18.286], [6.506, 2.248, 20.955], [2.385, 2.215, 17.199], [1.254, 9.255, 20.95], [1.653, -0.04, 14.222], [5.512, 7.346, 18.255], [10.385, 9.255, 22.424], [1.258, 2.254, 20.952], [2.696, 2.254, 22.481], [8.828, 5.371, 18.531], [7.544, 5.078, 16.044], [8.987, 3.076, 17.417], [10.542, 1.856, 14.644], [5.132, 9.25, 22.422], [9.094, 3.999, 22.052], [5.138, 2.25, 22.429], [5.14, 5.754, 22.428], [7.942, 9.251, 22.488], [2.372, 4.004, 20.665], [0.881, 5.976, 18.712], [9.92, 7.618, 14.712], [10.344, 4.0, 20.467], [3.49, -0.017, 14.966], [1.755, 2.27, 13.118], [5.472, 6.857, 16.056], [0.388, 1.478, 11.868], [9.221, 3.524, 14.803], [7.038, 7.939, 12.179], [6.158, 2.991, 16.314], [10.442, 5.555, 15.103], [6.5, 2.289, 18.845], [3.605, 7.071, 14.474], [7.842, 7.334, 14.712]]}, "run_times": ["melt and quench of 2 cells with the learned potential PET-MAD, 64 runs (154 atoms): 2,004 to 4,438 s each on 4 vCPUs (AMD EPYC, Intel Xeon).", "r²SCAN relaxation, 128 runs (154 atoms): 98 to 738 s each on 16 vCPUs (AMD EPYC, Intel Xeon).", "HSE06 single point, 4 runs (154 atoms): 364 to 607 s each on 16 vCPUs (AMD EPYC)."]}